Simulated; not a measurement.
{"formula": "Ag2Te2Se", "space_group": "C2/m", "property": "relaxed structure and formation energy", "method": {"name": "r²SCAN+rVV10", "program": "dft", "known_error": "On compounds with a large volume per atom in our tests, it missed measured formation enthalpies by 0.06 eV per atom and volumes by 1.7% on average. Its competing phases and elements may have used any of our builds. Put on one zero, their energies agreed within 0.13 meV per atom in nine of ten, but about one magnetic run in fifty ended in another state."}, "notes": ["A learned potential took the relaxation's first steps, and DFT finished it. No distortion of lower symmetry was looked for, except any that an order of spins or orbitals brings, so the crystal may be unstable against one.", "The values with spin–orbit coupling rest on a further run, with no atom moved. All the others leave it out.", "The hull is built from a list of measured and predicted phases of these elements, in the same method. Most of those were relaxed by a learned potential and then loosely by DFT, which in a few left the potential's cell as it was.", "In our tests the cohesive energies of 22 transition metals missed by 0.4 eV per atom on average, and a compound carries its elements' errors in proportion.", "The states at the Fermi level are averaged over about 0.1 eV.", "The formation energy is relative to fcc Ag, trigonal Te and trigonal Se.", "Our list of phases has no other structure of this formula, so none was compared."], "values": {"formation_energy_eV_per_atom": -0.005, "energy_above_hull_meV_per_atom": 70, "cohesive_energy_eV_per_atom": 2.81, "band_gap_eV": 0.0, "states_at_fermi_level_per_eV_per_atom": 0.48, "unenhanced_sommerfeld_coefficient_mJ_per_K2_per_mol_of_atoms": 1.14, "density_g_per_cm3": 7.07, "volume_Å3_per_atom": 25.82, "magnetic_order": "none", "formation_energy_with_spin_orbit_eV_per_atom": -0.007, "band_gap_with_spin_orbit_eV": 0.0, "states_at_fermi_level_with_spin_orbit_per_eV_per_atom": 0.47, "dimensions_of_bonding": 3, "is_polar": false, "nearest_neighbours_Å": {"Te–Te": 2.68, "Ag–Se": 2.78}, "neighbours": {"Ag": "3 Se (2 at 2.78 and 1 at 2.79 Å) and 3 Te (2 at 2.86 and 1 at 2.87 Å) [AgSe₃Te₃ octahedron, angles 86 to 96°]", "Te": "1 Te at 2.68 Å and 3 Ag (2 at 2.86 and 1 at 2.87 Å)", "Se": "6 Ag (4 at 2.78 and 2 at 2.79 Å)"}, "shortest_distances_of_other_pairs_Å": {"Ag–Ag": 3.73}, "lowest_mixture_of_other_formulas": [{"formula": "Ag2Se", "space_group": "P2_12_12_1", "share_of_atoms": 0.6, "formation_energy_eV_per_atom": -0.125, "structure_is_from": "the Materials Project"}, {"formula": "Te", "share_of_atoms": 0.4}], "energy_above_that_mixture_meV_per_atom": 70}, "structure": {"cell": {"a": 7.194, "b": 4.113, "c": 9.061, "beta": 105.55}, "sites": [["Ag", "4i", 0.2768, 0, 0.8349], ["Te", "4i", 0.452, 0, 0.3467], ["Se", "2a", 0, 0, 0]], "relaxed_in": "r²SCAN+rVV10", "before_relaxation": {"source": "a calculated one from the Alexandria database", "space_group": "C2/m", "cell": {"a": 7.335, "b": 4.209, "c": 9.072, "beta": 106.28}, "sites": [["Ag", "4i", 0.2749, 0, 0.8325], ["Te", "4i", 0.453, 0, 0.3439], ["Se", "2a", 0, 0, 0]]}}, "notes_on_the_results": {"notes": ["The crystal's structure is within 0.1 Å of space group R-3m.", "Through its 3 Te and 3 Se, Ag shares edges with 9 Ag, and corners with 3 Ag (Ag–Se–Ag 180°).", "No lower state came from starting with parallel or opposed spins."]}, "run_times": {"relaxation_and_ground_state": ["The learned potential PET-MAD, first guess at the structure, which DFT may not use (5 atoms): 12 s on 4 vCPUs (AMD EPYC).", "r²SCAN+rVV10 single point, 11 runs: from 9 s (5 atoms, 300 k-points, spin-polarised, light settings) to 44 s (10 atoms, 144 k-points, spin-polarised, light settings) on 4 vCPUs, summing to 3.6 min.", "r²SCAN+rVV10 relaxation (5 atoms, 288 k-points, 9 steps): 22 s on 4 vCPUs (AMD EPYC 9R45).", "r²SCAN+rVV10 relaxation (5 atoms, 720 k-points, 10 steps): 6 s on one H100 GPU.", "r²SCAN+rVV10 single point with band energies (5 atoms, 400 k-points, bands at 484 k-points): 19 s on 4 vCPUs (AMD EPYC 9R45).", "r²SCAN+rVV10 single point with density of states (5 atoms, 144 k-points, 1,152-point k-mesh for the density of states): 7 s on 16 vCPUs (AMD EPYC).", "r²SCAN+rVV10+SOC single point with density of states (5 atoms, 144 k-points, 1,152-point k-mesh for the density of states): 4 s on one H100 GPU.", "Together these used 20 vCPU-minutes and 9 s of an H100."]}}